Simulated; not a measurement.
{"formula": "Y6SnTe5", "space_group": "C2/m", "property": "Mössbauer parameters", "of": {"nucleus": "119Sn"}, "method": {"name": "r²SCAN+rVV10", "program": "dft", "known_error": "In our tests its isomer shifts missed 27 measured ones by 0.12 mm/s on average, and its splittings were typically a quarter off, and too large for tin(II)."}, "notes": ["The parameters are for atoms at rest. Velocities are for the γ ray of 23.87 keV. The splitting has the sign of eQVzz, for the excited level's tabulated quadrupole moment Q of −132 mb (Stone, IAEA, INDC(NDS)-0833, 2021).", "The isomer shift is against CaSnO₃ or SnO₂, from the density at the nucleus by a straight line that is fitted to the measured shifts of 27 sites. How well it ranks similar crystals hasn't been tested.", "Spin–orbit coupling is left out, which can move the gradients at and beside Sn and Te. In our tests it moved some heavy elements' by next to nothing, and Bi's in Bi₂Se₃ by over half."], "structure": {"cell": {"a": 7.548, "b": 13.055, "c": 7.547, "beta": 109.44}, "sites": [["Y", "4i", 0.2398, 0, 0.7543], ["Y", "8j", 0.2417, 0.162, 0.2425], ["Sn", "2a", 0, 0, 0], ["Te", "2d", 0, 0.5, 0.5], ["Te", "4g", 0, 0.3344, 0], ["Te", "4h", 0, 0.1708, 0.5]], "relaxed_in": "r²SCAN+rVV10", "starting_structure": "a calculated one from the Alexandria database"}, "values": {"sites": {"Sn": {"isomer_shift_mm_per_s": 1.83, "quadrupole_splitting_mm_per_s": 0.02, "Vzz_1e21_V_per_m2": -0.19, "asymmetry": 0.5, "Vzz_axis": "at 47° to its shortest bond (to Y)"}}}, "ground_state": {"method": "r²SCAN+rVV10", "program": "dft", "energy_above_hull_meV_per_atom": 6, "magnetic_order": "none"}, "notes_on_the_results": {"notes": ["By Löwdin's projections, Sn's valence shell holds 1.35 s and 3.42 p electrons, of which the p orbital along the axis of Vzz holds 1.14 electrons, and the two across it 1.14 each on average. These counts move charge from anions to cations, so they compare only between sites with like neighbours, and to about 0.03 electron. In our tests an imbalance of under 0.2 electron followed the gradient poorly. In a few test crystals an s electron was worth about +3.6 mm/s of shift, and a p electron −0.4."]}, "run_times": {"this_property": ["r²SCAN+rVV10 single point with electric field gradients, 2 runs (12 atoms): 16 s (256 k-points) and 39 s (576 k-points) on 16 vCPUs (Intel Xeon).", "r²SCAN+rVV10 single point (12 atoms, 256 k-points): 27 s on 16 vCPUs (AMD EPYC).", "Together these used 22 vCPU-minutes."]}}